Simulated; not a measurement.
{"formula": "C11H6ClO3P", "space_group": "P-1", "property": "refractive index and optical absorption", "method": {"name": "r²SCAN+rVV10 by independent particles, moved to HSE06's gap, without excitons, local fields, phonons or spin–orbit coupling", "program": "dft", "known_error": "In our tests on three crystals of molecules or rare-gas atoms the refractive index was 6 to 9% too high, partly because their relaxed cells are denser than the measured ones."}, "notes": ["Local fields, which are strong in a molecule or a molecular ion, would lower the index most along its bonds, and can halve the birefringence, though they hardly changed a carbonate's.", "The onsets rest on HSE06's gap, which is too narrow in such crystals, and leave out excitons, which lower a real edge and so take back much of that error, or reverse it. In our two tests, that gap lay 0.3 and 0.4 eV above the measured edge of absorption.", "Coordinates of k are in the reciprocal axes of the conventional cell.", "The remaining notes are on the crystal's structure and ground state.", "In a crystal of molecules, the gap in r²SCAN+rVV10 was typically 35 to 45% narrower than by G₀W₀ in our tests."], "values": {"refractive_index_at_long_wavelengths": 1.93, "electronic_permittivity": 3.72, "refractive_index_at_589_nm": 2.03, "refractive_index_at_589_nm_by_polarisation": {"nearly perpendicular to the bc plane": 1.69, "at 5° from b": 2.13, "at 14° from c": 2.22}, "birefringence_at_long_wavelengths": 0.446, "birefringence_at_589_nm": 0.538, "abbe_number": 11, "onset_of_direct_absorption_at_1_per_μm_eV": 3.39, "onset_above_band_gap_eV": 0.04, "onset_of_direct_absorption_at_10_per_μm_eV": 3.44, "direct_absorption_at_589_nm_per_μm": 0, "efficiency_of_an_ideal_solar_cell_0.5_μm_thick_by_direct_absorption_percent": 1.8}, "structure": {"cell": {"a": 6.876, "b": 8.263, "c": 10.111, "alpha": 104.67, "beta": 101.11, "gamma": 113.16}, "sites": [["C", "2i", 0.1672, 0.2843, 0.1985], ["C", "2i", 0.1811, 0.1189, 0.1971], ["C", "2i", 0.1895, 0.4091, 0.3264], ["C", "2i", 0.2185, 0.08, 0.3215], ["C", "2i", 0.2239, 0.3714, 0.4553], ["C", "2i", 0.2389, 0.4987, 0.5849], ["C", "2i", 0.2403, 0.2041, 0.4547], ["C", "2i", 0.2641, 0.4626, 0.7099], ["C", "2i", 0.2737, 0.1698, 0.5883], ["C", "2i", 0.282, 0.2999, 0.711], ["C", "2i", 0.2857, 0.9989, 0.593], ["H", "2i", 0.1413, 0.314, 0.0999], ["H", "2i", 0.165, 0.0198, 0.0968], ["H", "2i", 0.1821, 0.5392, 0.3319], ["H", "2i", 0.2292, 0.9522, 0.3167], ["H", "2i", 0.2299, 0.6262, 0.583], ["H", "2i", 0.271, 0.5564, 0.8093], ["P", "2i", 0.4033, 0.1426, 0.8855], ["O", "2i", 0.2623, 0.8681, 0.4943], ["O", "2i", 0.3033, 0.277, 0.8419], ["O", "2i", 0.3222, 0.9809, 0.7289], ["Cl", "2i", 0.2576, 0.6945, 0.0929]], "relaxed_in": "r²SCAN+rVV10", "starting_structure": "a measured one from the Crystallography Open Database"}, "ground_state": {"method": "r²SCAN+rVV10", "program": "dft", "energy_above_hull_meV_per_atom": 249, "magnetic_order": "none"}, "notes_on_the_results": {"notes": ["Every transition is moved up by 0.65 eV, which makes the least direct gap 3.34 eV, as in HSE06. That is also its band gap.", "The transition across r²SCAN+rVV10's least direct gap, at the zone-boundary point k = (0.5, 0, 0), is forbidden or nearly so: its Kane energy 2|p|²/m is under 0.01 eV. The first transition at that point whose mean Kane energy is 1 eV or more lies 0.31 eV higher. But absorption is strong just above that gap, so the transition across the least direct gap doesn't describe the edge.", "Some polarisation reaches 1 per μm at 3.38 eV, and at 3.67 eV all of them do, a spread of 0.29 eV. The first polarisation lies at 10° from b and the last at 24° from a, 89° apart.", "Up to 10 eV, the mean ε₂, smoothed by 0.1 eV, has 5 peaks, of which the lowest in energy and the most prominent are 3.7 at 3.6 eV, 3.0 at 4.1 eV, 3.9 at 5.5 eV and 2.3 at 6.6 eV."]}, "run_times": {"this_property": ["HSE06 single point with band energies (44 atoms, 24 k-points, bands at 6 k-points): 51 s on 32 vCPUs (Intel Xeon).", "r²SCAN+rVV10 single point with independent-particle optics (44 atoms, 48 k-points, 193 bands, k·p interpolation between the k-points): 52 s on 16 vCPUs (Intel Xeon).", "r²SCAN+rVV10 single point with independent-particle optics (44 atoms, 48 k-points, 1 k-point for the optics, 64 empty bands): 48 s on 16 vCPUs (Intel Xeon).", "Together these used 54 vCPU-minutes."]}}